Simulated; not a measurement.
{"formula": "BaHI3O9", "space_group": "P2_1/c", "property": "spin–orbit splittings at the band edges", "method": {"name": "r²SCAN with spin–orbit coupling", "program": "dft", "known_error": "In our tests on 11 semiconductors with no atom heavier than tellurium, r²SCAN's split-off energies were typically 5% under the measured ones (in Carrier and Wei, arXiv:cond-mat/0403409), while its gaps are usually too narrow, and its spin splittings have had only one test against measurement (Sakano et al., arXiv:1205.3005)."}, "notes": ["The bands, and so the gap, were made self-consistent with spin–orbit coupling, with no atom moved.", "The crystal has an inversion, which with time reversal keeps every level twofold, so no band's spins are split.", "Coordinates of k are in the reciprocal axes of the conventional cell.", "The remaining notes are on the crystal's structure and ground state.", "The gap in r²SCAN is typically 20 to 30% too narrow, by our tests.", "With spin–orbit coupling a gap in r²SCAN is usually too narrow, so it needn't be nearer the real one than the gap without."], "caution": "The crystal's structure or ground state is in some doubt; see the notes after the results.", "structure": {"cell": {"a": 7.793, "b": 8.038, "c": 13.849, "beta": 92.76}, "sites": [["Ba", "4e", 0.1513, 0.2041, 0.001], ["H", "4e", 0.2817, 0.6635, 0.6759], ["I", "4e", 0.0299, 0.5095, 0.2318], ["I", "4e", 0.3219, 0.6696, 0.9667], ["I", "4e", 0.4335, 0.2054, 0.2715], ["O", "4e", 0.0071, 0.1889, 0.6701], ["O", "4e", 0.0527, 0.5469, 0.6526], ["O", "4e", 0.1623, 0.1031, 0.3287], ["O", "4e", 0.1804, 0.5526, 0.0415], ["O", "4e", 0.2329, 0.6277, 0.4874], ["O", "4e", 0.3375, 0.7019, 0.7367], ["O", "4e", 0.3378, 0.1005, 0.8045], ["O", "4e", 0.4031, 0.2152, 0.1421], ["O", "4e", 0.485, 0.1758, 0.4524]], "relaxed_in": "r²SCAN", "starting_structure": "a measured one from the Crystallography Open Database"}, "values": {"r²SCAN_gap_without_the_coupling_eV": 3.88, "r²SCAN_gap_with_the_coupling_eV": 3.77, "valence_top_at": "zone-boundary point k = (0.5, 0, 0)", "conduction_bottom_at": "near k = (0.08, 0, 0.04)", "valence_spin_splitting_meV": 0, "valence_spin_splitting_coefficient_α_eV_Å": 0, "conduction_spin_splitting_meV": 0, "conduction_spin_splitting_coefficient_α_eV_Å": 0}, "ground_state": {"method": "r²SCAN", "program": "dft", "energy_above_hull_meV_per_atom": 0, "magnetic_order": "none"}, "notes_on_the_results": {"notes": ["Without the coupling, neither edge is a threefold level that lies clear of the other bands, so no split-off energy is given.", "The remaining notes are on the crystal's structure and ground state.", "The ground state's band edges weren't searched for again with spin–orbit coupling, so its gap with that may be too wide."]}, "run_times": {"this_property": ["r²SCAN+SOC single point with band energies (56 atoms, 12 k-points, with a search for the band edges over many further k-points): 57 s on 16 vCPUs (Intel Xeon)."]}}